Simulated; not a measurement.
{"formula": "RbAuPSeS2", "space_group": "C2/m", "property": "band gap", "method": {"name": "HSE06, without phonons or spin–orbit coupling, but for the values that name the coupling", "program": "dft", "known_error": "In our tests on 150 semiconductors to which it gave 1 to 4 eV, HSE06 missed the measured gap by 0.3 eV on average, and was up to about 1 eV too narrow in ionic ones."}, "notes": ["HSE06's band edges were sought on its k-mesh, at points where the ground state's bands lie at or near their edges, and where its own levels pointed to a narrower gap. So a place that symmetry doesn't fix is usually taken from those bands, and is only rough.", "The change that spin–orbit coupling makes to the gap is from HSE06 made self-consistent with it.", "In our tests on 16 gaps under 4 eV, HSE06 with the coupling was 0.2 eV narrower than measured on average, and it can be 1 eV narrower in an ionic crystal.", "Coordinates of k are in the reciprocal axes of the conventional cell."], "structure": {"cell": {"a": 12.237, "b": 6.999, "c": 7.922, "beta": 114.25}, "sites": [["Rb", "4i", 0.2048, 0, 0.7204], ["Au", "4g", 0, 0.2506, 0], ["P", "4i", 0.4709, 0, 0.3447], ["Se", "4i", 0.2799, 0, 0.2034], ["S", "8j", 0.056, 0.2546, 0.315]], "relaxed_in": "r²SCAN+rVV10", "starting_structure": "a calculated one from the Open Quantum Materials Database"}, "values": {"band_gap_eV": 2.3, "gap_type": "indirect, but nearly direct", "valence_top_at": "zone-boundary point k = (0, 0, 0.5)", "conduction_bottom_at": "near k = (0.22, 0, −0.53)", "least_direct_gap_eV": 2.32, "least_direct_gap_at": "zone-boundary point k = (0, 0, 0.5)", "band_gap_with_spin_orbit_eV": 2.21, "least_direct_gap_with_spin_orbit_eV": 2.24}, "ground_state": {"method": "r²SCAN+rVV10", "program": "dft", "energy_above_hull_meV_per_atom": 2, "band_gap_eV": 1.71, "band_gap_with_spin_orbit_eV": 1.64, "magnetic_order": "none"}, "notes_on_the_results": {"notes": ["At their nearest, the two edges' k-points lie 0.12 Å⁻¹ apart."]}, "run_times": {"this_property": ["HSE06 single point with band energies, 2 runs (12 atoms): 9 s (16 k-points, bands at 2 k-points) and 14 s (30 k-points, bands at 6 k-points) on 16 vCPUs (AMD EPYC).", "HSE06+SOC single point with band energies (12 atoms, 16 k-points, bands at 2 k-points): 53 s on 16 vCPUs (AMD EPYC).", "Together these used 20 vCPU-minutes."]}}